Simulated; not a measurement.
{"compound": "Gd(ptac)3(bipy)", "formula": "C34H38F9GdN2O6", "g_per_mol": 898.9, "ligands_with_charges_guessed_from_their_bond_lengths": {"ptac": "CC(C)(C)C(=O)C=C([O-])C(F)(F)F, bound by 2 O in the start", "bipy": "c1ccnc(c1)-c1ccccn1, bound by 2 N in the start"}, "crystal": "This packing is hypothetical. The start is the measured structure of Nd(ptac)3(bipy) (at 180 K, Xu et al., 2018, doi:10.1039/c7dt04351a; COD 7045184), with its Nd replaced by Gd. A real crystal of the compound, if there is one, may pack or join in another way, which would probably make it less volatile. As it's used here, it's in P-1 and is made of molecules, with 2 C34H38F9GdN2O6 in a primitive cell.", "method": "Plane-wave PAW DFT in VASP 6.6.1, at 520 eV, without spin–orbit coupling. rev-vdW-DF2 relaxed the crystal, with its cell and in its starting symmetry unless a mode at Γ proved clearly unstable, and the free molecule. r²SCAN-D4, r²SCAN+rVV10 and, in all but the dearest crystals, PBE0-D4 are single points on those structures. The compound is taken to stay this crystal and to evaporate whole: melting, other crystal forms, the loss of a ligand and decomposition weren't calculated, so a value doesn't show that it can be sublimed. Each molecule is in a cube that keeps it over 9 Å from its images, with a dipole correction. The crystal's k-mesh is 2×2×1 for its energies, in a primitive cell of 9.4×12.1×17.5 Å, and repeats over at least 10.5 Å for its relaxation. PBE0's exact exchange is cut off at 7 Å in both phases. No larger or smaller molecule was tried in the vapour. Its vibrations weren't calculated, so it has no vapour pressure, and the crystal's stability is untested.", "known_errors": ["In a check against measurements, rev-vdW-DF2 met our marks for enthalpies and temperatures, but missed our mark for changes between like compounds. They're mostly halides, carbonyls, cyclopentadienyls and β-diketonates, with no amide or alkoxide. Some vibrations, single points and gases' shapes were redone after its first scores.", "On 69 measured crystals the enthalpy's mean error was 13% in rev-vdW-DF2, 13% in r²SCAN-D4, 19% in r²SCAN+rVV10 and 11% in PBE0-D4, with biases of +8%, +3%, +17% and +3%. Part of that is the measurements', as two of one compound differ by 13% on average, in the 39 that have several. In rev-vdW-DF2 the change between 92 like pairs was off by 14 kJ/mol (81% of its mean size), with the right sign in 40 of the 53 changes of 10 kJ/mol or more.", "On 29, the kelvins at which a measured pressure is reached were off by 8%, 12%, 8% and 12%, in that order of methods, and the pressures by a mean 1.0, 1.6, 1.0 and 1.7 powers of ten. For the 16 metal-organics, hypothetical packings included, log10 of the calculated pressure over the measured one averaged +1.2, +1.9, +0.1 and +2.4, and 9 M(acac)3's entropies of sublimation were 12 to 20% too high, which r²SCAN+rVV10's high enthalpies offset.", "Hypothetical packings were off by 24% in 25 enthalpies and 15% in 6 temperatures, in rev-vdW-DF2. The worst temperature, ZrBr4's, was off by -44%.", "A second DFT program, our DFT code, repeated 44 early crystals' static energies on the same structures. It differed by a mean 1.5% in r²SCAN+rVV10, but was always lower in rev-vdW-DF2: by 4 to 7% for compounds with carbon, and by up to 18% for halides.", "In small crystals, 680 eV (six tested) or finer grids (five) moved the static energies by 0.6% at most. Another 3 Å on the least vacuum and the mesh's least repeat (eleven) moved them by up to 0.3%, or 2% in SbI3. A larger cell for the vibrations moved six crystals' entropies by up to 1.6%, and their lowest optical modes by up to 7%, but in 39 whose first cell had forces of over 0.04 eV/Å it moved the entropy by up to 6%, and in 17 of those a low mode by 10 to 58%. ", "For a random 30 early molecules of over 35 atoms, a longer search of the gas's shapes, from another seed, gained at most 0.6 kJ/mol (0.3% of the static energy). "], "spin": {"net_unpaired_electrons": "0", "about": "No other spin of the crystal's own molecule was calculated. The 4f shell of Gd is held in the core, and isn't counted."}, "sublimation": [{"change": "Gd(ptac)3(bipy), crystal → Gd(ptac)3(bipy), gas", "static_energy_kJ_per_mol": {"rev-vdW-DF2": 210.4, "r²SCAN-D4": 194.6, "r²SCAN+rVV10": 228.6, "PBE0-D4": 184.0, "range": "44.6 kJ/mol, 22% of their mean size"}, "enthalpy_at_298_K_kJ_per_mol_guessed_as_2RT_less": {"rev-vdW-DF2": 205.4, "r²SCAN-D4": 189.6, "r²SCAN+rVV10": 223.6, "PBE0-D4": 179.0, "range": "44.6 kJ/mol, 22% of their mean size"}}], "parts_of_the_first_static_energy_kJ_per_mol": {"parting_the_rigid_molecules_in_rev-vdW-DF2": 227.6, "their_relaxing_in_the_gas_in_rev-vdW-DF2": -17.2, "the_D4_term_of_r²SCAN-D4": 117.8, "the_D4_term_of_PBE0-D4": 190.5}, "in_rev-vdW-DF2": {"mean_bonds_Å": {"relaxed_crystal": {"Gd–O": 2.35, "Gd–N": 2.563}, "gas": {"Gd–O": 2.34, "Gd–N": 2.573}}, "crystal": {"density_g_per_cm3": 1.618, "short_contacts_between_molecules_Å": {"O···H": 2.44, "C···H": 2.74, "F···H": 2.45, "Gd···C": 4.14}, "space_group": "P-1", "hall_symbol": "-P 1", "cell_Å_and_degrees": [9.447, 12.054, 17.461, 99.22, 103.121, 102.352], "fractional_sites": "Gd 0.0546 0.5466 0.2567; F 0.2588 0.1292 0.1966; F 0.3612 0.2595 0.3103; F 0.3999 0.2997 0.1971; F 0.5776 0.8198 0.4303; F 0.4960 0.6937 0.4985; F 0.4846 0.8746 0.5304; F 0.3694 0.8999 0.1268; F 0.4429 0.8805 0.2515; F 0.4833 0.7640 0.1531; O 0.1950 0.4089 0.2431; O 0.2566 0.6449 0.3739; O 0.2416 0.6604 0.2109; O 0.8877 0.3708 0.1818; O 0.0230 0.7311 0.2987; O 0.9317 0.5873 0.1370; N 0.0196 0.4381 0.3699; N 0.8067 0.5299 0.2937; C 0.9784 0.3085 0.4856; C 0.5415 0.5315 0.3377; C 0.1142 0.3293 0.4648; C 0.5723 0.5837 0.2756; C 0.8646 0.3542 0.4483; C 0.6429 0.4763 0.3760; C 0.0155 0.2231 0.1829; C 0.2456 0.8454 0.3947; C 0.1032 0.7395 0.1093; C 0.1291 0.3940 0.4065; C 0.7066 0.5812 0.2560; C 0.8887 0.4203 0.3911; C 0.7748 0.4759 0.3522; C 0.1577 0.2984 0.2179; C 0.3090 0.7529 0.4062; C 0.2301 0.7321 0.1649; C 0.8829 0.2635 0.1660; C 0.1009 0.8299 0.3418; C 0.9585 0.6622 0.0949; C 0.2936 0.2454 0.2298; C 0.4667 0.7856 0.4668; C 0.3808 0.8200 0.1737; C 0.7282 0.0612 0.0822; C 0.6231 0.2353 0.0778; C 0.6679 0.1593 0.2051; C 0.9024 0.9103 0.3819; C 0.9513 0.9245 0.2480; C 0.1362 0.0503 0.3745; C 0.8462 0.7814 0.0006; C 0.6780 0.6268 0.0432; C 0.8340 0.5692 0.9527; C 0.7264 0.1785 0.1310; C 0.0260 0.9305 0.3370; C 0.8295 0.6623 0.0235; H 0.9609 0.2580 0.5309; H 0.4385 0.5341 0.3555; H 0.2074 0.2963 0.4930; H 0.4933 0.6256 0.2434; H 0.7582 0.3396 0.4642; H 0.6197 0.4348 0.4244; H 0.0072 0.1307 0.1658; H 0.3092 0.9320 0.4295; H 0.1174 0.8054 0.0739; H 0.2330 0.4117 0.3878; H 0.7376 0.6221 0.2086; H 0.7765 0.0722 0.0311; H 0.6119 0.0062 0.0575; H 0.7914 0.0128 0.1192; H 0.6639 0.2520 0.0252; H 0.6177 0.3185 0.1117; H 0.5087 0.1766 0.0554; H 0.5534 0.1009 0.1850; H 0.6639 0.2426 0.2401; H 0.7404 0.1196 0.2451; H 0.8202 0.8254 0.3547; H 0.8416 0.9788 0.3784; H 0.9514 0.9137 0.4462; H 0.8900 0.9924 0.2444; H 0.8711 0.8393 0.2194; H 0.0361 0.9392 0.2139; H 0.1809 0.0631 0.4402; H 0.0773 0.1182 0.3635; H 0.2318 0.0640 0.3478; H 0.8589 0.8510 0.0529; H 0.9426 0.8045 0.9754; H 0.7444 0.7793 0.9541; H 0.6689 0.6928 0.0921; H 0.6632 0.5426 0.0611; H 0.5857 0.6192 0.9895; H 0.7415 0.5623 0.8992; H 0.8205 0.4834 0.9687; H 0.9413 0.5912 0.9365"}, "gas": {"Gd(ptac)3(bipy)": {"search": "The learned potential OrbMol-v2 relaxed 32 shaken starts, with any groups turned, and no other isomer tried. DFT relaxed the shape that it has in the crystal's start, and the potential's lowest. The first ended lower, by 1.8 kJ/mol.", "ligand_atoms_at_bonding_distance": "Gd has 2 N and 6 O", "dipole_D": 13.86, "structure_Å": "Gd -0.056 -0.050 -0.149; F 2.916 -4.903 0.832; F 1.271 -4.241 2.128; F 3.187 -3.163 2.141; F -0.990 -0.693 4.595; F -3.031 -1.066 3.871; F -2.560 0.804 4.926; F 3.239 3.888 2.444; F 1.278 3.289 3.236; F 2.982 1.904 3.347; O 1.222 -1.791 0.738; O -1.216 -0.334 1.852; O 1.297 1.148 1.325; O 0.779 -1.315 -1.962; O -1.332 1.891 0.172; O 1.129 1.485 -1.444; N -1.669 -2.049 -0.429; N -1.764 0.070 -2.055; C -3.026 -4.431 -0.898; C -3.270 0.169 -4.392; C -2.270 -4.267 0.260; C -2.531 1.277 -3.983; C -3.109 -3.380 -1.807; C -3.250 -0.983 -3.612; C 1.851 -3.230 -1.082; C -1.990 1.863 2.443; C 2.272 2.930 0.043; C -1.609 -3.056 0.453; C -1.795 1.180 -2.804; C -2.420 -2.189 -1.544; C -2.482 -1.008 -2.439; C 1.745 -2.843 0.254; C -1.713 0.514 2.658; C 1.945 2.231 1.208; C 1.377 -2.421 -2.147; C -1.820 2.490 1.185; C 1.876 2.501 -1.245; C 2.296 -3.794 1.336; C -2.073 -0.100 4.025; C 2.379 2.830 2.561; C 2.296 -4.178 -3.787; C 2.379 -1.721 -4.303; C 0.173 -2.926 -4.258; C -3.416 3.902 -0.074; C -1.071 4.713 0.355; C -2.740 4.654 2.224; C 2.997 4.598 -2.218; C 1.220 3.380 -3.497; C 3.457 2.297 -3.123; C 1.572 -2.839 -3.615; C -2.265 3.944 0.952; C 2.385 3.222 -2.505; H -3.554 -5.366 -1.092; H -3.860 0.199 -5.310; H -2.185 -5.058 1.006; H -2.520 2.202 -4.561; H -3.707 -3.493 -2.711; H -3.829 -1.854 -3.918; H 2.348 -4.170 -1.298; H -2.408 2.428 3.270; H 2.872 3.828 0.148; H -1.008 -2.871 1.347; H -1.199 2.015 -2.432; H 3.308 -4.154 -3.355; H 2.398 -4.404 -4.860; H 1.740 -5.008 -3.324; H 3.386 -1.632 -3.863; H 1.866 -0.755 -4.192; H 2.492 -1.944 -5.376; H 0.267 -3.182 -5.326; H -0.350 -1.962 -4.172; H -0.439 -3.703 -3.771; H -3.092 3.406 -1.001; H -3.738 4.927 -0.317; H -4.284 3.355 0.327; H -1.378 5.741 0.105; H -0.706 4.218 -0.557; H -0.236 4.766 1.072; H -3.630 4.172 2.657; H -3.010 5.694 1.983; H -1.950 4.683 2.991; H 2.279 5.265 -1.716; H 3.901 4.527 -1.594; H 3.291 5.072 -3.168; H 0.423 4.015 -3.073; H 0.791 2.401 -3.753; H 1.580 3.858 -4.421; H 3.832 2.735 -4.062; H 3.032 1.306 -3.340; H 4.309 2.168 -2.438"}}}, "run_times": ["r²SCAN single point on a molecule, to choose its spin, in VASP (90 atoms): 177 s on 32 vCPUs (AMD EPYC).", "rev-vdW-DF2 relaxation of a crystal and its cell in VASP (180 atoms): 3,728 s on 16 vCPUs (AMD EPYC).", "single points on a crystal, up to r²SCAN+rVV10, in VASP (180 atoms): 1,779 s on 16 vCPUs (AMD EPYC).", "single points on a crystal, up to PBE0, in VASP (180 atoms): 6,948 s on 32 vCPUs (AMD EPYC).", "rev-vdW-DF2 single point on a molecule in its crystal's shape, in VASP (90 atoms): 336 s on 32 vCPUs (AMD EPYC).", "a search of a molecule's shapes, with the learned potential OrbMol-v2 (90 atoms): 432 s on 8 vCPUs (AMD EPYC).", "rev-vdW-DF2 relaxation of a molecule in VASP, 2 runs (90 atoms): 4,328 to 5,720 s each on 32 vCPUs (Intel Xeon).", "single points on a molecule, up to r²SCAN+rVV10, in VASP (90 atoms): 1,537 s on 32 vCPUs (AMD EPYC).", "single points on a molecule, up to PBE0, in VASP (90 atoms): 5,087 s on 32 vCPUs (AMD EPYC)."]}